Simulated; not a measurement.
{"formula": "Ni(NO3)2", "space_group": "Pa-3", "property": "a calculation that gave no result", "of": {"calculation": "magnetocrystalline anisotropy", "settings": {"functional": "r2SCAN", "self-consistent": false}}, "method": {"name": "magnetocrystalline anisotropy, for the crystal as relaxed in r²SCAN+U (U = 2.4 eV on Ni)", "program": "dft"}, "notes": ["The remaining notes are on the crystal's structure and ground state.", "In our tests on oxides of divalent Mn or Ni, the gap in r²SCAN with a U was mostly too narrow, by up to 1.8 eV.", "r²SCAN+U can choose the wrong magnetic order, or give one to a crystal that really has none."], "caution": "The crystal's structure or ground state is in some doubt; see the notes after the results.", "structure": {"cell": {"a": 7.409}, "sites": [["Ni", "4a", 0, 0, 0], ["N", "8c", 0.322, 0.322, 0.322], ["O", "24d", 0.0572, 0.7046, 0.3179]], "relaxed_in": "r²SCAN+U (U = 2.4 eV on Ni)", "starting_structure": "a calculated one from the Open Quantum Materials Database"}, "ground_state": {"method": "r²SCAN+U", "program": "dft", "energy_above_hull_meV_per_atom": 0, "magnetic_order": "ferromagnetic", "kind_of_order_is_decided_in_this_method": false}, "notes_on_the_results": {"notes": ["No orbital moments are given, since the spins' response to spin–orbit coupling comes out unstable. By its cubic symmetry the crystal has no anisotropy of second order. An unstable response may be the method's fault, or the calculated collinear order may be no minimum.", "The remaining notes are on the crystal's structure and ground state.", "The magnetic order is undecided, since the lowest states are too close to rank with confidence.", "The gap depends on the order: in r²SCAN+U and on the same k-points, another state, with opposed spins and no net moment, has a gap that is 0.08 eV wider."]}, "run_times": {"this_calculation": ["r²SCAN single point with force-theorem magnetic anisotropy, stopped by an error, 3 runs (36 atoms, 3×3×3 k-mesh, spin-polarised): 33 to 56 s each on 16 vCPUs (AMD EPYC), summing to 2.1 min."]}}